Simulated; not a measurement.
{"formula": "K2TiOSe2", "space_group": "C2/m", "property": "Bader charges", "method": {"name": "r²SCAN+rVV10, with Bader's analysis of the density", "program": "our DFT code", "known_error": "In our tests on over 100 crystals, our DFT code's and VASP's mean charges of an element differed by 0.01 e in the median, and by about 0.3 e at most, in perchlorates, where our DFT code's match a calculation with all the electrons."}, "notes": ["A Bader charge is not an oxidation state: in a salt it's usually smaller, and in an alloy it also counts how the atoms share the space.", "Our own script averages the atoms' charges, and gives any maximum of the density on a bond between two like atoms of a non-metal or metalloid to those atoms.", "The remaining notes are on the crystal's structure and ground state.", "The gap in r²SCAN+rVV10 is typically 20 to 30% too narrow, by our tests."], "structure": {"cell": {"a": 14.321, "b": 6.546, "c": 9.668, "beta": 130.38}, "sites": [["K", "4i", 0.0689, 0, 0.3249], ["K", "4i", 0.3317, 0, 0.2095], ["Ti", "4i", 0.3873, 0, 0.8341], ["O", "4g", 0, 0.307, 0], ["Se", "4i", 0.1992, 0, 0.7772], ["Se", "4i", 0.3721, 0, 0.5771]], "relaxed_in": "r²SCAN+rVV10", "starting_structure": "a calculated one, made by putting other elements into a structure from the Materials Project or the Crystallography Open Database and relaxing it with the learned potential PET-OMat"}, "values": {"mean_charges_e": {"K": 0.82, "Ti": 1.91, "O": -1.17, "Se": -1.19}, "mean_basin_volumes_Å3": {"K": 22.8, "Ti": 10.2, "O": 21.4, "Se": 46.0}}, "ground_state": {"method": "r²SCAN+rVV10", "program": "our DFT code", "energy_above_hull_meV_per_atom": 82, "magnetic_order": "none"}, "notes_on_the_results": {"notes": ["The basins leave out 2% of the cell, where the density is under 0.001 electrons per bohr³."]}, "run_times": {"this_property": ["Our DFT code, r²SCAN+rVV10 single point with Bader charges (12 atoms, 135 k-points): 32 s on 16 vCPUs (Intel Xeon)."]}}